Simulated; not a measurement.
{"guest": "Ti", "face": "CoSi(100)", "about": "Ti in place of Co, from the face inwards. That bears on whether it gathers at the face of a growing film of CoSi, or is buried in it. The face was cut from the crystal with a = 4.42 Å, with Co and Si outermost. In r²SCAN+rVV10 a thinner clean slab has a lower magnetic state, which isn't used.", "method": "Plane-wave PAW DFT in VASP 6.6.1, with its usual datasets at 450 eV. rev-vdW-DF2 made the structures, from the proposals of the learned potential PET-MAD. RPBE, BEEF-vdW and r²SCAN+rVV10 are single points on those, with all lengths scaled to each one's own lattice. The face is an ideal one, in a small cell with no other defect, and energies are electronic unless they say otherwise. The slab is Co40Si40, 9.7 Å thick with its lowest 24 atoms held, in a cell of 0.78 nm² by 23.3 Å. Its k-mesh is 3×3 for structures and 4×4 shifted for energies, which are extrapolated from a Gaussian smearing of 0.2 eV, and have a dipole correction. The slab's runs have no spin, and each state was tested for a magnet from one start in rev-vdW-DF2. Against rev-vdW-DF2's, lengths are +0.9% in RPBE, +0.3% in BEEF-vdW, -0.9% in r²SCAN+rVV10. The guest is counted from solid Ti, and the atom that it replaces from ferromagnetic solid Co, which needn't be in equilibrium with this compound.", "search": "One Co atom was replaced in each of 4 of its planes. At each site, PET-MAD relaxed 32 starts up to 1.5 Å off the site, and DFT the lowest one or two that stayed within 2.4 Å of it and left the other atoms on theirs. Any structure in which whole planes of the film had slid was set aside, even if lower, since these values are for the unfaulted film. The guest may be lower between the atoms, on top of the face, or where a neighbour has filled the site, none of which is sought here, and nor is any barrier.", "known_errors": ["Our check against measurements, mostly quoted ones, had only lone atoms in pure metals, with no halogen and only two on a lattice site. It added the interstitials' zero-point energies. For the deepest H's energy against the enthalpy of solution in the bulk, in 14 cases (H), rev-vdW-DF2 was off by a mean 0.11 eV (24% of their mean size), and by 21% in the changes between them, which met our mark. The first figure is 42% in RPBE, 52% in BEEF-vdW and 23% in r²SCAN+rVV10. For the face's state against the deepest, beside the enthalpy of segregation, in 15 cases (C, S, Si and H), rev-vdW-DF2 was off by a mean 0.29 eV (23% of their mean size), and by 56% in the changes between them, which missed our mark. The first figure is 25% in RPBE, 25% in BEEF-vdW and 30% in r²SCAN+rVV10. Those on a lattice site were off by 0.70 eV (50%) and 0.75 eV (79%), against measurements that we had marked beforehand as weak.", "In random samples, the differences between a case's states and tops moved by a mean 0.01 eV (1% of their mean size) and at most 0.10 eV, in 174 cases, with two more k-points each way in rev-vdW-DF2. Lone atoms' formation energies then moved by a mean 0.01 eV (1% of their mean size) and at most 0.14 eV, in 171 cases. The Bader charges' grid wasn't tested.", "Our DFT code, a second code with its own datasets, differed on the energies between states and tops by a mean 0.02 eV (1% of their mean size) and at most 0.14 eV, in 122 cases, and in r²SCAN+rVV10 by a mean 0.02 eV (1% of their mean size) and at most 0.15 eV, in 122 cases. It didn't repeat the formation energies.", "On lattice sites, a larger slab moved those differences in rev-vdW-DF2 by a mean 0.11 eV (13% of their mean size) and at most 0.53 eV, in 18 cases, and the formation energies by a mean 0.09 eV (5% of their mean size) and at most 0.59 eV, in 20 cases.", "Between the atoms, a larger slab moved those differences in rev-vdW-DF2 by a mean 0.08 eV (4% of their mean size) and at most 0.37 eV, in 9 cases, and the formation energies by a mean 0.05 eV (4% of their mean size) and at most 0.20 eV, in 9 cases.", "With three times the starts, on the same potential, 1 of 119 states and 1 of 15 tops were new or over 0.05 eV lower."], "sites": [{"site_under_the_outermost_atoms_Å": 0.1, "the_guest_lies": "in the site", "formation_energy_eV": {"rev-vdW-DF2": 0.37, "RPBE": 0.38, "BEEF-vdW": 0.35, "r²SCAN+rVV10": 0.15, "range": "0.23 eV, 74% of their mean size", "signs": "agree"}, "energy_over_that_at_4.3_Å_eV": {"rev-vdW-DF2": -1.04, "RPBE": -1.01, "BEEF-vdW": -1.07, "r²SCAN+rVV10": -1.38, "range": "0.37 eV, 33% of their mean size", "signs": "agree"}, "in_rev-vdW-DF2": {"move_off_the_site_Å": 0.53, "height_over_the_clean_face's_outermost_atoms_Å": 0.47, "nearest_neighbours_Å": {"Si": [2.49, 2.5, 2.54, 2.57, 2.8], "Co": [2.82, 2.92, 2.95]}, "bader_charge_e": 1.11, "largest_move_of_a_film_atom_Å": 0.21, "it_and_its_neighbours_Å": "Ti 0.00 0.00 0.47; Si -2.23 -0.14 -0.62; Si 0.86 2.31 0.06; Si 2.25 -0.19 -0.70; Si 0.86 -2.37 0.01; Si 0.04 -0.98 -2.16; Co -1.34 2.10 -0.86; Co 0.88 1.16 -2.06; Co -1.32 -2.27 -0.88"}}, {"site_under_the_outermost_atoms_Å": 0.9, "the_guest_lies": "in the site", "formation_energy_eV": {"rev-vdW-DF2": 0.04, "RPBE": 0.13, "BEEF-vdW": 0.13, "r²SCAN+rVV10": -0.1, "range": "0.23 eV, of values near zero", "signs": "differ"}, "energy_over_that_at_4.3_Å_eV": {"rev-vdW-DF2": -1.36, "RPBE": -1.26, "BEEF-vdW": -1.28, "r²SCAN+rVV10": -1.63, "range": "0.37 eV, 27% of their mean size", "signs": "agree"}, "in_rev-vdW-DF2": {"move_off_the_site_Å": 0.46, "height_over_the_clean_face's_outermost_atoms_Å": -0.46, "nearest_neighbours_Å": {"Si": [2.49, 2.54, 2.55, 2.55, 2.67, 2.69], "Co": [2.64, 2.67, 2.73, 2.91]}, "bader_charge_e": 1.19, "largest_move_of_a_film_atom_Å": 0.52, "it_and_its_neighbours_Å": "Ti 0.00 0.00 -0.46; Si -0.60 2.41 -0.63; Si -2.41 -0.13 0.33; Si 2.49 0.02 0.06; Si -0.68 -2.46 -0.59; Co -1.87 -0.95 -2.07; Si 1.60 1.29 -2.16; Co 1.52 -2.17 -0.10; Si 0.24 -0.91 -2.98; Co 1.59 2.18 -0.08; Co -0.64 1.23 -3.01"}}, {"site_under_the_outermost_atoms_Å": 3.0, "the_guest_lies": "in the site", "formation_energy_eV": {"rev-vdW-DF2": 0.85, "RPBE": 0.88, "BEEF-vdW": 0.93, "r²SCAN+rVV10": 0.87, "range": "0.08 eV, 9% of their mean size", "signs": "agree"}, "energy_over_that_at_4.3_Å_eV": {"rev-vdW-DF2": -0.55, "RPBE": -0.51, "BEEF-vdW": -0.49, "r²SCAN+rVV10": -0.67, "range": "0.18 eV, 32% of their mean size", "signs": "agree"}, "in_rev-vdW-DF2": {"move_off_the_site_Å": 0.22, "height_over_the_clean_face's_outermost_atoms_Å": -2.83, "nearest_neighbours_Å": {"Co": [2.46, 2.52, 2.63, 2.68, 2.76, 2.85], "Si": [2.49, 2.52, 2.52, 2.56, 2.57, 2.58, 2.77]}, "bader_charge_e": 1.18, "largest_move_of_a_film_atom_Å": 0.43, "it_and_its_neighbours_Å": "Ti 0.00 0.00 -2.83; Co 0.88 -1.27 -0.92; Si -2.37 0.02 -2.09; Si -1.38 -1.41 -4.40; Si 0.89 -2.35 -2.97; Co -1.22 2.09 -2.14; Si 0.94 2.37 -2.97; Si 0.01 0.82 -5.27; Si 2.46 -0.01 -2.07; Co -1.29 -2.19 -2.15; Co 2.10 0.86 -4.25; Co -2.18 0.86 -4.30; Si -0.01 0.92 -0.23; Co 0.90 -1.33 -5.19"}}, {"site_under_the_outermost_atoms_Å": 4.3, "the_guest_lies": "in the site", "formation_energy_eV": {"rev-vdW-DF2": 1.4, "RPBE": 1.39, "BEEF-vdW": 1.42, "r²SCAN+rVV10": 1.53, "range": "0.14 eV, 10% of their mean size", "signs": "agree"}, "in_rev-vdW-DF2": {"move_off_the_site_Å": 0.08, "height_over_the_clean_face's_outermost_atoms_Å": -4.26, "nearest_neighbours_Å": {"Si": [2.42, 2.47, 2.48, 2.49, 2.57, 2.58, 2.6], "Co": [2.6, 2.64, 2.65, 2.66, 2.68, 2.68]}, "bader_charge_e": 1.13, "largest_move_of_a_film_atom_Å": 0.24, "it_and_its_neighbours_Å": "Ti 0.00 0.00 -4.26; Si -1.39 1.40 -2.86; Si -2.29 -0.04 -5.21; Si 0.91 2.31 -4.35; Si 0.04 -0.88 -1.93; Si 0.96 -2.38 -4.39; Si 2.38 -0.09 -5.24; Co 2.11 -0.91 -3.06; Si 0.07 -0.93 -6.69; Co -1.22 -2.13 -5.21; Co 0.92 1.29 -2.14; Co -2.18 -0.91 -3.02; Co 0.94 1.25 -6.44; Co -1.26 2.16 -5.23"}}], "doubts": ["Some of these results are doubtful; see the notes after them."], "notes_on_the_results": {"doubts": ["The clean slab may be a magnet, as its test with spin gave no usable energy."]}, "run_times": ["rev-vdW-DF2 single points on a crystal at several volumes in VASP, 3 runs (2 to 8 atoms): 432 to 539 s each on 16 vCPUs (AMD EPYC).", "RPBE single points on a crystal at several volumes in VASP, 3 runs (2 to 8 atoms): 63 to 93 s each on 16 vCPUs (AMD EPYC).", "BEEF-vdW single points on a crystal at several volumes in VASP, 3 runs (2 to 8 atoms): 399 to 598 s each on 16 vCPUs (AMD EPYC).", "r²SCAN+rVV10 single points on a crystal at several volumes in VASP, 3 runs (2 to 8 atoms): 160 to 354 s each on 16 vCPUs (AMD EPYC).", "a search with the learned potential PET-MAD, 5 runs (80 atoms): 44 to 114 s each on 16 vCPUs (AMD EPYC, Intel Xeon).", "rev-vdW-DF2 relaxation of a slab in VASP, with the learned potential PET-MAD choosing the steps, 6 runs (80 atoms): 789 to 2,861 s each on 16 vCPUs (AMD EPYC, Intel Xeon).", "rev-vdW-DF2 single point on a slab in VASP, with Bader's charges by critic2, 5 runs (80 atoms): 782 to 2,225 s each on 16 vCPUs (AMD EPYC, Intel Xeon).", "RPBE, BEEF-vdW and r²SCAN+rVV10 single points on a slab in VASP, 5 runs (80 atoms): 2,099 to 3,913 s each on 16 vCPUs (AMD EPYC, Intel Xeon).", "rev-vdW-DF2 test for spin in VASP, 5 runs (80 atoms): 2,910 to 10,941 s each on 16 vCPUs (AMD EPYC, Intel Xeon)."]}